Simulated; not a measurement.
{"formula": "YNi2IrB", "space_group": "P4/mmm", "property": "orbital make-up of the electronic states", "method": {"name": "r²SCAN, with Löwdin's projections of the states", "program": "our DFT code", "known_error": "In our tests on 61 crystals, our DFT code and VASP agreed within 0.05 eV on a centre and 1 point on a share nine times in ten, but another choice of orbitals often changes a share by 10 to 60% of itself, and typically moves a centre by 0.1 eV, or by 0.3 for an early metal's d and 0.7 for a metal's p."}, "notes": ["Our DFT code projects the states on free atoms' orbitals, made orthogonal by Löwdin's method, and our own script averages over energy, so counts and shares are approximate.", "A shell's centre is the mean energy of the middle 80% of its filled states, over all its element's atoms, and its marks are the means around their 10% and 90% points. Its count includes its share of the bonds, so a formally empty shell has one too.", "Energies are from the Fermi level, and states are counted down to −12 eV, or −17 for Y 4d and B 2p. A shell may have gaps between its marks, so its centre is a mean and needn't be a level. Weight in a distant band can pull a mark far out, and the centre too.", "Densities of states are of both spins, and are converged to about 5%, except beside narrow peaks and in dips. Those at the Fermi level are averaged over about 0.1 eV, so beside a steep edge they take in its tail.", "The rest of the states lies in shells that aren't named, such as most elements' outer s, or in no orbital, as between the atoms. Most metals' empty p shells aren't projected on, so their neighbours' counts and shares take in part of that weight.", "The d shell of Y is wide enough to take in part of the neighbours' states, so its weight in the filled states and at the Fermi level can be too high.", "These states are calculated without spin–orbit coupling, which would split Ir 5d."], "caution": "The crystal's structure or ground state is in some doubt; see the notes after the results.", "values": {"filled_shells": {"Y 4d": {"electrons_per_atom": 2.1, "centre_eV": -3.37, "lower_mark_eV": -6.2, "upper_mark_eV": -1.5}, "Ni 3d": {"electrons_per_atom": 8.8, "centre_eV": -2.28, "lower_mark_eV": -4.0, "upper_mark_eV": -1.2}, "Ir 5d": {"electrons_per_atom": 8.0, "centre_eV": -3.58, "lower_mark_eV": -6.0, "upper_mark_eV": -1.6}, "B 2p": {"electrons_per_atom": 2.8, "centre_eV": -4.84, "lower_mark_eV": -6.7, "upper_mark_eV": -1.7}}, "states_at_the_fermi_level_per_eV_per_atom": 0.32, "mean_states_per_eV_per_atom_in_ranges_from_the_fermi_level": {"−1.5 to 0 eV": 0.56, "−0.3 to 0 eV": 0.37, "0 to 0.3 eV": 0.47, "0 to 1.5 eV": 0.49}, "shares_at_the_fermi_level_percent": {"Ni 3d": 45, "Ir 5d": 17, "B 2p": 13, "Y 4d": 8, "the rest": 16}, "states_at_the_fermi_level_per_eV_per_atom_of_its_element": {"Y 4d": 0.13, "Ni 3d": 0.36, "Ir 5d": 0.27, "B 2p": 0.2}}, "structure": {"cell": {"a": 4.06, "c": 4.114}, "sites": [["Y", "1a", 0, 0, 0], ["Ni", "2e", 0, 0.5, 0.5], ["Ir", "1c", 0.5, 0.5, 0], ["B", "1d", 0.5, 0.5, 0.5]], "relaxed_in": "r²SCAN", "starting_structure": "a calculated one from the Alexandria database"}, "ground_state": {"method": "r²SCAN", "program": "our DFT code", "energy_above_hull_meV_per_atom": 95, "magnetic_order": "antiferromagnetic"}, "notes_on_the_results": {"notes": ["Within 1.5 eV of the Fermi level the density of states, per eV and atom and averaged over about 0.1 eV, is highest (1.31) at −1.10 eV. Within 1.5 eV of the Fermi level it is lowest (0.11) at −0.70 eV.", "The remaining notes are on the crystal's structure and ground state.", "Only some starts reach its moments, and DFT often gives such a metal moments that the real one lacks, so this one's may not be real."]}, "run_times": {"this_property": ["Our DFT code, r²SCAN single point with density of states (5 atoms, 9×9×9 k-mesh, 16×16×16 k-mesh for the density of states, spin-polarised): 29 s on 16 vCPUs (AMD EPYC)."]}}